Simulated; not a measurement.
{"formula": "BaIrZnGa2", "space_group": "P4/mmm", "property": "surface energy and work function", "of": {"face": "(1 0 1)", "termination": "half a plane of ZnGa, with BaIrGa at 1.72 Å beneath it as cut"}, "method": {"name": "r²SCAN on a slab", "program": "dft", "known_error": "In our r²SCAN tests, work functions were 0.2 eV too low on average and up to 0.7 (37 faces of 16 crystals), and five elements' mean surface energies within 21% of measurement; compounds' are untested."}, "notes": ["The surface stress is rough: in our test on one face of a metal, it went from 0.8 to 1.9 N/m with the mesh and the thickness.", "The cut leaves half of one plane on each side, and a face that ends in a whole plane can have very different values.", "The cut breaks 12.1 Ba–Ga (3.44 Å), 6.0 Ba–Zn (3.40 Å), 3.0 Ir–Ga (2.41 Å) and 3.0 Ir–Zn (2.46 Å) bonds per nm², for the two new faces together.", "The slab is bare and stoichiometric. A learned potential (PET-OMat) chose its cut and starting positions, from which r²SCAN relaxed it, with its middle held. A reconstruction may have been missed, and no other thickness was tried.", "The values leave out spin–orbit coupling."], "caution": "Some of these results are doubtful; see the notes after them.", "values": {"surface_energy_J_per_m2": 1.05, "work_function_eV": 3.54, "tensile_surface_stress_averaged_over_directions_N_per_m": 0.6, "outer_atoms_move_out_from_slab_middle_A": {"Zn": -0.58, "Ga": -0.41}}, "structure": {"cell": {"a": 4.811, "c": 4.924}, "sites": [["Ba", "1a", 0, 0, 0], ["Ir", "1d", 0.5, 0.5, 0.5], ["Zn", "1c", 0.5, 0.5, 0], ["Ga", "2e", 0, 0.5, 0.5]], "relaxed_in": "r²SCAN", "starting_structure": "a calculated one from the Open Quantum Materials Database", "slab": {"atoms": 30, "thickness_A": 10.3, "surface_cell": {"a": 6.88, "b": 9.62, "gamma": 90.0}}}, "ground_state": {"method": "r²SCAN", "program": "dft", "energy_above_hull_meV_per_atom": 0, "magnetic_order": "none"}, "notes_on_the_results": {"notes": ["The slab loses the crystal's weak moments, of up to 0.03 μB, so its energy is counted from the crystal without them. A run can lose moments even where they would lower its energy, so a slab with moments may be lower.", "Another cut of this face gives 1.08 J/m², as the mean of its two sides."]}, "run_times": {"this_property": ["The learned potential PET-OMat, first guess at the structure, which DFT may not use (5 atoms): 10 s on 4 vCPUs (Intel Xeon).", "The learned potential PET-OMat, screening and relaxations of candidate slabs, 3 runs (at most 96 atoms): from 48 s (1 face) to 5.1 min (12 faces) on 16 vCPUs (AMD EPYC), summing to 7.3 min.", "r²SCAN relaxation in a fixed cell, 6 runs (spin-polarised, cell with vacuum): from 75 s (15 atoms, 64 k-points, 5 steps) to 4.2 min (15 atoms, 48 k-points, 6 steps) on 16 vCPUs, summing to 14 min.", "r²SCAN single point, 13 runs: from 19 s (15 atoms, 132 k-points, cell with vacuum) to 4.7 min (30 atoms, 72 k-points, spin-polarised, cell with vacuum) on 16 vCPUs, summing to 15 min.", "r²SCAN single point, 3 runs: from 24 s (5 atoms, 2,016 k-points) to 63 s (15 atoms, 144 k-points, cell with vacuum) on 4 vCPUs (Intel Xeon), summing to 2.2 min.", "Together these used 9.7 vCPU-hours.", "These runs were for 6 cuts of its faces together."]}}